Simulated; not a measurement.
{"fragment": "CH2C", "formula": "C2H2", "face": "HfSi(210)", "about": "Part of a network of reactions for the thermal atomic layer deposition of HfSi on itself. The slab was cut from the crystal at rev-vdW-DF2's lattice (a = 6.878, b = 3.778, c = 5.234 Å), and is 6.0 Å thick, with its lowest 42% of atoms held and Si outermost. In rev-vdW-DF2 it had the lowest surface energy of 39 endings of 9 low-index faces that aren't polar, each in its smallest cell, at chemical potentials midway between those of the film's equilibria with its two neighbouring solids. In rev-vdW-DF2's tests of this slab with Cl, CO and an adatom, a finer k-mesh than the energies' moved an energy of adsorption by up to 0.004 eV (0.2%), a wider cell (where the site was the same) by 0.009 eV (0.5%), and more held layers by 0.07 eV (4.1%), where the percentages are of those energies' mean size.", "method": "Plane-wave PAW DFT. rev-vdW-DF2 made the structures and vibrations, from starts that learned potentials proposed, and r²SCAN+rVV10, optB88-vdW and RPBE are single points on those structures. optB88-vdW is close kin to rev-vdW-DF2, so their agreement shows little, and RPBE has no dispersion, so it binds large fragments too weakly. A star marks what is adsorbed. Each fragment is alone in its cell on a clean face, where a film that grows is crowded and rough. Energies are electronic, with no zero-point energy unless they say so. The slab is Hf24Si24, with its lowest 20 atoms held, in a cell of 1.07 nm² by 22.5 Å, with a dipole correction. Its k-mesh is 2×2 shifted for structures and 3×3 for energies, which are extrapolated from a Gaussian smearing of 0.2 eV. Each energy had a search for lower electronic states. rev-vdW-DF2's also tested for a magnet, and the other methods have spin only where it found one. Free molecules and solids were relaxed in rev-vdW-DF2 too, in cells and meshes of their own, and each method has one cutoff for them and the slab. Atoms count as bonded within 1.22 times the sum of their covalent radii plus 0.1 Å, and hollows of different stacking aren't told apart. Wavenumbers are with the slab held still, so by the reduced mass the stretch of a bond to one of its atoms is too low, by up to about half where that atom is much the lighter.", "search": "The learned potential PET-MAD relaxed 40 starts, which were made by docking it at random sites. It then tried 16 changes to the lowest. Another learned potential relaxed 96 more starts. DFT relaxed 3 of the proposed structures.", "known_errors": ["Against 9 binding energies of H, O and small molecules on Ru, Rh and Ir, derived from measurements, the mean absolute error was 0.33 eV (29% of the mean size) in rev-vdW-DF2, 0.49 (43%) in r²SCAN+rVV10, 0.33 (29%) in optB88-vdW and 0.29 (25%) in RPBE. In rev-vdW-DF2, all of them were too strong. RPBE's error is mostly that of NH₃ and two alkanes, which it binds too weakly or not at all. In rev-vdW-DF2, 7 differences between them of over 0.2 eV (0.61 on average) were 25% off, and 100% had the right sign. So rev-vdW-DF2 missed our pass mark (0.2 eV and 25%, with differences under 50% off and 85% right in sign). Trends between faces are barely tested. No measured case had a halogen, a precursor or a large ligand, or was on Mo or a compound.", "A random 75 early fragments were searched again, about three times as hard and from another seed. In rev-vdW-DF2 that found a state over 0.1 eV lower (3% of a mean formation energy) in 6 of them, by at most 0.8 eV. The larger ones among them had had about 50 to 65 starts on PET-MAD, where later ones have 112."], "formation_energy_eV": {"reaction": "2 CH4(g) → CH2C* + 3 H2(g)", "rev-vdW-DF2": 2.07, "r²SCAN+rVV10": 2.34, "optB88-vdW": 2.04, "RPBE": 2.77, "range": "0.73 eV, 32% of their mean size (0.30 eV without RPBE)", "signs": "agree"}, "in_rev-vdW-DF2": {"bonded": "C to 2 Hf and 1 Si; C to 1 Hf", "bonds_to_the_slab_Å": {"C1–Si(s)": [1.9], "C1–Hf(s)": [2.21, 2.38], "C2–Hf(s)": [2.63]}, "own_bonds_Å": {"C1–C2": 1.38, "C2–H3": 1.1, "C2–H4": 1.1}, "bader_charge_e": -1.42, "bader_charges_e": {"C1": -1.3, "C2": -0.16, "H3": 0.02, "H4": 0.02}, "work_function_eV": {"clean": 4.4, "with_it": 4.37}, "d_band_centre_of_the_bonded_atoms_when_clean_eV": 1.42, "largest_move_of_a_slab_atom_Å": 0.18, "wavenumbers_cm-1": "165 209 376 418 435 555 824 1007 1306 1447 2974 3046", "poses_and_their_eV_above_it_on_the_structures_mesh": [["C to 2 Hf and 1 Si; C to 1 Hf", 0.0], ["C to 2 Hf and 1 Si; C to 1 Hf", 0.1], ["C to 2 Hf and 1 Si; C to 1 Hf", 0.12]], "structure_Å": "C1 0.00 0.00 0.90; C2 0.80 -0.72 1.76; H3 0.43 -1.64 2.23; H4 1.74 -0.34 2.17; Hf(s) 1.15 -1.19 -0.81; Hf(s) -1.81 0.17 -0.36; Si(s) 0.48 1.62 0.04"}, "run_times": ["a search for a fragment's poses with the learned potential PET-MAD (52 atoms): 104 s on 16 vCPUs (Intel Xeon).", "relaxations with a learned potential, and not DFT (52 atoms): 6 s on one shared H100.", "rev-vdW-DF2 relaxation of a slab, 4 runs (48 to 52 atoms): 66 to 265 s each on 16 vCPUs (AMD EPYC, Intel Xeon).", "rev-vdW-DF2 single point on a slab, with a search for lower electronic states, 3 runs (48 to 52 atoms): 25 to 526 s each on 16 vCPUs (AMD EPYC, Intel Xeon).", "r²SCAN+rVV10 single point on a slab, with a search for lower electronic states, 2 runs (48 to 52 atoms): 90 to 100 s each on 16 vCPUs (AMD EPYC).", "optB88-vdW single point on a slab, with a search for lower electronic states, 2 runs (48 to 52 atoms): 50 to 54 s each on 16 vCPUs (AMD EPYC, Intel Xeon).", "RPBE single point on a slab, with a search for lower electronic states, 2 runs (48 to 52 atoms): 24 to 49 s each on 16 vCPUs (AMD EPYC, Intel Xeon).", "rev-vdW-DF2 force constants of an adsorbate by finite differences in the DFT code (52 atoms): 365 s on 16 vCPUs (Intel Xeon)."]}